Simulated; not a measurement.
{"formula": "Ra2PtThO6", "space_group": "Fm-3m", "property": "band gap", "method": {"name": "HSE06, without phonons or spin–orbit coupling, but for the values that name the coupling", "program": "dft", "known_error": "We have no test on such crystals, and in our tests on nine compounds of Pd, Pt or Ir without moments, none an oxide, fluoride or chloride, HSE06 missed the measured gap by 0.3 eV on average, either way."}, "notes": ["If this gap lies between the filled and the empty d levels of Pt, excitations within that shell can absorb light far below it.", "The change that spin–orbit coupling makes to the gap is from HSE06 made self-consistent with it.", "The remaining notes are on the crystal's structure and ground state.", "Nearly all the compounds of Ra from which the hull is built are copies of like elements' compounds, so a missing competing phase is likelier than usual."], "structure": {"cell": {"a": 8.614}, "sites": [["Ra", "8c", 0.25, 0.25, 0.25], ["Pt", "4a", 0, 0, 0], ["Th", "4b", 0.5, 0.5, 0.5], ["O", "24e", 0.2361, 0, 0]], "relaxed_in": "r²SCAN", "starting_structure": "a guess, made by putting other elements into another crystal's structure, with its cell estimated from like compounds, by learned potentials and a fit to DFT's volumes"}, "values": {"band_gap_eV": 3.92, "gap_type": "indirect, but nearly direct", "valence_top_at": "X", "conduction_bottom_at": "Γ", "least_direct_gap_eV": 3.95, "least_direct_gap_at": "X", "band_gap_with_spin_orbit_eV": 3.8, "gap_type_with_spin_orbit": "indirect", "least_direct_gap_with_spin_orbit_eV": 3.83}, "ground_state": {"method": "r²SCAN", "program": "dft", "energy_above_hull_meV_per_atom": 0, "band_gap_eV": 2.61, "band_gap_with_spin_orbit_eV": 2.48, "magnetic_order": "none"}, "run_times": {"this_property": ["HSE06 single point (10 atoms, 4×4×4 k-mesh): 7 s on 16 vCPUs (AMD EPYC).", "HSE06 single point with band energies (10 atoms, 3×3×3 k-mesh, bands at 1 k-point): 12 s on 16 vCPUs (Intel Xeon).", "HSE06+SOC single point with band energies (10 atoms, 3×3×3 k-mesh, bands at 1 k-point): 3.1 min on 32 vCPUs (Intel Xeon).", "Together these used 1.7 vCPU-hours."]}}